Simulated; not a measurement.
{"title": "C (second layer) + Si (top layer) → C (top layer) + Si (second layer), on Cl-covered Si(001)-2×1", "sort": "direct exchange between the top two layers", "process": "epitaxy on Si from the vapour, or its doping, pretreatment or contamination", "equation": "C (second layer) + Si (top layer) → C (top layer) + Si (second layer)", "surface": "Cl-covered Si(001)-2×1: rows of dimers, eight to a cell. Each dangling bond bears Cl.", "series": [{"series": "direct exchange between the top two layers, as the cover changes (dopant: C; crystal: Si; face: (001)-2×1)", "what_changes": "the cover", "here": "Cl"}, {"series": "direct exchange between the top two layers, as the dopant changes (crystal: Si; face: (001)-2×1; cover: Cl)", "what_changes": "the dopant", "here": "C"}, {"series": "direct exchange between the top two layers, as the crystal changes (dopant: C; face: (001)-2×1; cover: Cl)", "what_changes": "the crystal", "here": "Si"}, {"series": "direct exchange between the top two layers, as the strain changes (dopant: C; crystal: Si; face: (001)-2×1; cover: Cl)", "what_changes": "the strain", "here": "none"}], "method": {"slab": "The slab has 7 atomic layers, and was built at the bulk's r²SCAN+rVV10 lattice constants. Its lowest two layers are held, as is the underside's ending of H. The top's reconstruction and cover were chosen, and weren't tested against others. For this record DFT relaxed all but the 64 held atoms of the slab's 160 (Si₁₁₁CH₃₂Cl₁₆), in a periodic cell of 15.37 by 15.37 Å at 90° (2.36 nm²) that is 25 Å high.", "dft": "Plane-wave PAW DFT in our DFT code, with a cutoff of 510 eV (around which the plane waves fade out), the single k-point (0.25, 0.25), Gaussian smearing of 0.02 eV and a dipole correction. Structures were converged on r²SCAN+rVV10's own forces, to 0.03 eV/Å unless a doubt says otherwise, by our optimiser, in which a learned potential only chooses the next point. Each energy is then a single point with a search for lower electronic states, magnetic ones included. The values in HSE06-D3(BJ), rev-vdW-DF2, RPBE and ωB97M-V are such single points on r²SCAN+rVV10's structures, and not those methods' own minima or saddles. RPBE has no dispersion term, so can put a state that dispersion binds, as it does a large adsorbed molecule, far too high.", "search": "Paths were searched with the potential PET-MAD (PET-MAD-S 1.6, learned from r²SCAN without spin), with D3(BJ) added. It relaxed 32 chains of images to 2 given ends, and found 27 paths, repeats included. 3 of the lowest paths were then tried in DFT. The record gives one that runs downhill from the gas if there is one, and otherwise the lowest, preferring those without side reactions. Each saddle has a negative curvature in DFT, and was followed down on both sides. A lower path, or another reaction altogether, may exist.", "zero_point_terms": "They are harmonic, from the vibrations of 8 atoms at and around the reacting bonds, with all the others held. Each is for r²SCAN+rVV10's own states, and needn't suit a method whose value is between others.", "warnings": "The optimiser's points go through the program's interface for dynamics, which can warn of a trajectory's energy whenever the search jumps to an unrelated structure. A real change of electronic state at a given structure shows against its single point, and is then listed as a doubt."}, "known_errors": ["This sort of step hasn't been checked against measurements. Where 17 of our saddles' energies from the gas were set against experiments, mostly for small molecules on silicon and metals, r²SCAN+rVV10 was off by 0.38 eV on average (70% of their mean size), and too low in 16. On the same structures the error was 0.30 eV (55%) in rev-vdW-DF2, 0.28 eV (51%) in RPBE.", "In 94 random steps of this kind, a second search with two to four times the tries found a path more than 0.1 eV lower, or one with no barrier, in 6, where barriers averaged 1.0 eV. Six slower ones hadn't ended, and neither search can find a mechanism that wasn't among its routes.", "On our structures, mostly of non-metals, VASP's single points repeated 133 of r²SCAN+rVV10's barriers to 0.008 eV on average (1% of their mean size), and 159 reaction energies to 0.012 eV (1%). A finer k-mesh moved such values by under 0.01 eV on average (under 1%), and by 0.17 eV at most.", "Energies are electronic ones, extrapolated to no smearing, with no zero-point, thermal or entropy terms and no spin–orbit coupling. They hold for this slab and coverage, and the slab's size wasn't varied for this case."], "reacting_bonds": {"site_and_mechanism": "the two bonded atoms swap places directly, with no adatom or vacancy to help"}, "outcome": "Three saddles were found on the path.", "values": [{"quantity": "barrier", "definition": "The energy of saddle 2 less that of the surface before the step. It's the path's largest rise from a minimum to a later saddle.", "eV": {"r²SCAN+rVV10": 3.16, "HSE06-D3(BJ)": 3.22, "rev-vdW-DF2": 2.98, "RPBE": 3.13}, "agreement": "The slab's 3 methods with dispersion span 0.24 eV, or 8% of r²SCAN+rVV10's value.", "zero_point_term_to_add_eV": {"r²SCAN+rVV10": -0.03}}, {"quantity": "reverse barrier", "definition": "The energy of saddle 2 less that of intermediate 2. It's the largest such rise on the way back from the path's end. In RPBE, another of the path's saddles or minima gives a larger value, which is the one given.", "eV": {"r²SCAN+rVV10": 1.92, "HSE06-D3(BJ)": 1.92, "rev-vdW-DF2": 1.79, "RPBE": 1.92}, "agreement": "The slab's 3 methods with dispersion span 0.13 eV, or 7% of r²SCAN+rVV10's value.", "zero_point_term_to_add_eV": {"r²SCAN+rVV10": -0.03}}, {"quantity": "reaction energy", "definition": "The energy of the path's end less that of the surface before the step. It's negative where the step releases energy. The product is the minimum in which this path ends, and may not be the lowest.", "eV": {"r²SCAN+rVV10": 1.34, "HSE06-D3(BJ)": 1.31, "rev-vdW-DF2": 1.24, "RPBE": 1.21}, "agreement": "The slab's 3 methods with dispersion agree on the sign, and span 0.10 eV, or 7% of r²SCAN+rVV10's value. RPBE, without dispersion, has the same sign as r²SCAN+rVV10.", "zero_point_term_to_add_eV": {"r²SCAN+rVV10": 0.0}}], "rate_constants": {"about": "log₁₀ of rates in s⁻¹ over one saddle at one site, by harmonic transition-state theory. Each takes its method's energies, and r²SCAN+rVV10's quantum vibrations of the atoms that the zero-point terms cover, with those under 50 cm⁻¹ raised to that. The spread is that of the methods with dispersion. It isn't the whole error, since tunnelling, other paths, anharmonic motion and the other atoms' entropy are left out. None is given where a barrier is too low for the theory, or from a molecule that the method binds by under 3kT. They haven't been checked against measurements, and aren't rates of growth or etching.", "tables": [{"of": "From the surface before the step over saddle 2.", "rates": [{"celsius": 400, "log10_per_second": {"r²SCAN+rVV10": -10.2, "HSE06-D3(BJ)": -10.6, "rev-vdW-DF2": -8.8, "RPBE": -9.9}, "spread_in_decades": 1.8}, {"celsius": 600, "log10_per_second": {"r²SCAN+rVV10": -4.7, "HSE06-D3(BJ)": -5.1, "rev-vdW-DF2": -3.7, "RPBE": -4.5}, "spread_in_decades": 1.4}, {"celsius": 800, "log10_per_second": {"r²SCAN+rVV10": -1.3, "HSE06-D3(BJ)": -1.6, "rev-vdW-DF2": -0.5, "RPBE": -1.2}, "spread_in_decades": 1.1}, {"celsius": 1000, "log10_per_second": {"r²SCAN+rVV10": 1.0, "HSE06-D3(BJ)": 0.8, "rev-vdW-DF2": 1.7, "RPBE": 1.1}, "spread_in_decades": 0.9}]}, {"of": "Backwards from intermediate 2 over saddle 2. In RPBE another saddle or minimum gives a larger rise, so there the step is probably slower.", "rates": [{"celsius": 400, "log10_per_second": {"r²SCAN+rVV10": -0.9, "HSE06-D3(BJ)": -0.9, "rev-vdW-DF2": 0.1, "RPBE": -0.5}, "spread_in_decades": 1.0}, {"celsius": 600, "log10_per_second": {"r²SCAN+rVV10": 2.4, "HSE06-D3(BJ)": 2.4, "rev-vdW-DF2": 3.1, "RPBE": 2.7}, "spread_in_decades": 0.7}, {"celsius": 800, "log10_per_second": {"r²SCAN+rVV10": 4.5, "HSE06-D3(BJ)": 4.5, "rev-vdW-DF2": 5.1, "RPBE": 4.7}, "spread_in_decades": 0.6}, {"celsius": 1000, "log10_per_second": {"r²SCAN+rVV10": 5.9, "HSE06-D3(BJ)": 5.9, "rev-vdW-DF2": 6.4, "RPBE": 6.1}, "spread_in_decades": 0.5}]}]}, "notes": ["HSE06-D3(BJ)'s values are less sure, since the program warned of saddle 2 (dispersion reference change)."], "states": {"about": "All of these are r²SCAN+rVV10's, unless a key names another method. An atom's number is its place in the cell, and a bonded neighbour is any atom within about 1.3 times the sum of the covalent radii, which at a saddle can be a mere contact. Energies count from the surface before the step, with any arriving gas far away. An imaginary wavenumber is from DFT's curvature along a direction that the optimiser's model gave, so its size is a lower limit. Bader's charges are left out where their basins were doubtful, and on a slab with covalent bonds between like atoms, where their signs can mislead. Löwdin's are on another scale, and are too positive by the electrons that their orbitals miss, as their mean shows. Atoms' moments are Hirshfeld's. A slab's gap and edges are those of the whole thin slab at its k-points, surface states and underside included, so they aren't the material's own. Those points omit Γ, so they can overstate even the slab's gap, and serve only to compare states. The dipole is the whole cell's, and is positive where its positive end is on top.", "in_order": [{"state": "the surface before the step", "is": "a minimum", "energy_eV": 0.0, "bonded_neighbours_Å": {"C23": "Si11 1.97, Si7 1.97, Si39 1.99, Si38 2.02", "Si11": "C23 1.97, Cl159 2.06, Si27 2.39, Si12 2.44"}, "loewdin_charges_e": {"C23": -0.84, "Si11": 0.59, "mean of all atoms": 0.04}, "gap_eV": {"r²SCAN+rVV10": 1.71, "HSE06-D3(BJ)": 2.18}, "band_edges_from_the_vacuum_eV": {"r²SCAN+rVV10": {"highest_filled": -6.35, "lowest_empty": -4.64}, "HSE06-D3(BJ)": {"highest_filled": -6.69, "lowest_empty": -4.51}}, "dipole_e_Å": -1.19}, {"state": "the path's start", "is": "a minimum", "energy_eV": 0.0}, {"state": "saddle 1", "is": "a saddle", "energy_eV": 2.44, "imaginary_wavenumber_per_cm": 203, "bonded_neighbours_Å": {"C23": "Si11 1.83, Si7 1.88, Si39 1.89", "Si11": "C23 1.83, Cl159 2.05, Si27 2.43, Si38 2.51"}, "loewdin_charges_e": {"C23": -0.85, "Si11": 0.67, "mean of all atoms": 0.04}, "moments_muB": {"cell": 0.0, "Si12": -0.49, "C23": 0.24, "Si11": 0.12}, "gap_eV": {"r²SCAN+rVV10": 0.68, "HSE06-D3(BJ)": 1.01}, "dipole_e_Å": -1.13, "other_bonds_since_the_reactants": "Si11–Si38 formed, and Si11–Si12 and C23–Si38 parted"}, {"state": "intermediate 1", "is": "a minimum", "energy_eV": 1.17, "other_bonds_since_the_reactants": "Si11–Si38 and Si12–C23 formed, and Si11–Si12 and C23–Si38 parted"}, {"state": "saddle 2", "is": "a saddle", "energy_eV": 3.16, "imaginary_wavenumber_per_cm": 399, "bonded_neighbours_Å": {"C23": "Si11 1.75, Si39 1.90, Si12 1.90", "Si11": "C23 1.75, Cl159 2.03, Si38 2.37, Si7 2.81"}, "loewdin_charges_e": {"C23": -0.76, "Si11": 0.76, "mean of all atoms": 0.04}, "gap_eV": {"r²SCAN+rVV10": 0.46, "HSE06-D3(BJ)": 0.77}, "dipole_e_Å": -1.16, "other_bonds_since_the_reactants": "Si11–Si38 and Si12–C23 formed, and Si7–C23, Si11–Si12, Si11–Si27 and C23–Si38 parted"}, {"state": "intermediate 2", "is": "a minimum", "energy_eV": 1.25, "bonded_neighbours_Å": {"C23": "Si11 1.87, Si12 1.93, Si27 2.02, Si39 2.05", "Si11": "C23 1.87, Cl159 2.07, Si38 2.43, Si7 2.44"}, "loewdin_charges_e": {"C23": -0.85, "Si11": 0.61, "mean of all atoms": 0.04}, "gap_eV": {"r²SCAN+rVV10": 1.59, "HSE06-D3(BJ)": 2.06}, "dipole_e_Å": -1.2, "other_bonds_since_the_reactants": "Si7–Si11, Si11–Si38, Si12–C23 and C23–Si27 formed, and Si7–C23, Si11–Si12, Si11–Si27 and C23–Si38 parted"}, {"state": "saddle 3", "is": "a saddle", "energy_eV": 2.39, "imaginary_wavenumber_per_cm": 214, "bonded_neighbours_Å": {"C23": "Si27 1.88, Si11 1.89, Si12 1.97", "Si11": "C23 1.89, Cl159 2.35, Si38 2.39, Si7 2.44, Si39 2.47"}, "loewdin_charges_e": {"C23": -0.57, "Si11": 0.47, "mean of all atoms": 0.04}, "gap_eV": {"r²SCAN+rVV10": 0.62, "HSE06-D3(BJ)": 1.07}, "dipole_e_Å": -1.2, "other_bonds_since_the_reactants": "Si7–Si11, Si11–Si38, Si11–Si39, Si12–C23 and C23–Si27 formed, and Si7–C23, Si11–Si12, Si11–Si27, C23–Si38 and C23–Si39 parted"}, {"state": "the path's end", "is": "a minimum", "energy_eV": 1.34, "bonded_neighbours_Å": {"C23": "Cl159 1.83, Si11 1.96, Si27 1.96, Si12 2.03", "Si11": "C23 1.96, Si39 2.33, Si38 2.40, Si7 2.41"}, "loewdin_charges_e": {"C23": -0.59, "Si11": 0.31, "mean of all atoms": 0.04}, "gap_eV": {"r²SCAN+rVV10": 1.76, "HSE06-D3(BJ)": 2.23}, "dipole_e_Å": -1.18, "other_bonds_since_the_reactants": "Si7–Si11, Si11–Si38, Si11–Si39, Si12–C23, C23–Si27 and C23–Cl159 formed, and Si7–C23, Si11–Si12, Si11–Si27, Si11–Cl159, C23–Si38 and C23–Si39 parted"}]}, "structures": {"about": "Positions in Å of the reacting groups and the atoms that hold them, with the vacuum along +z. The slab is periodic in its plane, so two bonded atoms may be printed a cell apart. The minima and saddles are r²SCAN+rVV10's.", "the path's start": "Si7 8.26 4.14 14.60; Si11 8.25 7.39 14.60; Si12 10.66 7.62 14.90; C23 7.87 5.77 13.56; Si27 7.75 9.52 13.66; Si38 6.09 5.77 12.62; Si39 9.44 5.77 12.35; Cl159 7.30 7.42 16.43", "saddle 1": "Si7 8.44 3.99 14.73; Si11 7.37 7.09 14.23; Si12 11.00 7.68 14.95; C23 8.15 5.52 13.68; Si27 7.76 9.42 13.66; Si38 5.86 5.90 12.62; Si39 9.54 5.70 12.40; Cl159 6.66 7.18 16.15", "saddle 2": "Si7 8.60 3.95 14.96; Si11 7.31 6.33 14.21; Si12 10.56 7.32 14.72; C23 9.04 6.48 13.94; Si27 7.70 9.40 13.77; Si38 5.71 5.83 12.53; Si39 9.85 5.86 12.35; Cl159 6.46 6.71 16.01", "saddle 3": "Si7 8.41 3.98 14.99; Si11 7.74 6.07 13.93; Si12 10.43 7.71 14.78; C23 8.53 7.76 14.25; Si27 7.86 9.41 13.69; Si38 5.79 5.81 12.56; Si39 9.54 5.76 12.26; Cl159 6.72 6.99 15.83", "the path's end": "Si7 8.39 3.99 14.97; Si11 7.88 5.99 13.73; Si12 10.41 7.69 14.83; C23 8.40 7.69 14.58; Si27 7.88 9.38 13.73; Si38 5.80 5.82 12.55; Si39 9.63 5.75 12.20; Cl159 7.51 7.69 16.18"}, "run_times": ["r²SCAN+rVV10 relaxation in our DFT code, with the learned potential PET-MAD choosing the steps, 4 runs (160 atoms): 69 to 174 s each on 16 vCPUs (AMD EPYC, Intel Xeon).", "r²SCAN+rVV10 single point in our DFT code, with a search for lower electronic states, 18 runs (160 atoms): 79 to 677 s each on 16 vCPUs (AMD EPYC, Intel Xeon).", "search for the step's paths with the learned potential PET-MAD and D3(BJ) (160 atoms): 6,202 s on 16 vCPUs (AMD EPYC).", "r²SCAN+rVV10 search for saddles and their ends in our DFT code, with the learned potential PET-MAD choosing the steps, 2 runs (160 atoms): 1,975 to 11,236 s each on 16 vCPUs (AMD EPYC).", "rev-vdW-DF2 single point in our DFT code, with a search for lower electronic states, 2 runs (160 atoms): 117 to 251 s each on 16 vCPUs (AMD EPYC, Intel Xeon).", "RPBE single point in our DFT code, with a search for lower electronic states, 2 runs (160 atoms): 88 to 109 s each on 16 vCPUs (AMD EPYC).", "HSE06-D3(BJ) single point in our DFT code, with a search for lower electronic states, 2 runs (160 atoms): 22 to 24 s each on one H200.", "rev-vdW-DF2 single points on 4 structures in our DFT code, with a search for lower electronic states (160 atoms): 600 s on 16 vCPUs (AMD EPYC).", "RPBE single points on 4 structures in our DFT code, with a search for lower electronic states (160 atoms): 979 s on 16 vCPUs (Intel Xeon).", "HSE06-D3(BJ) single points on 4 structures in our DFT code, with a search for lower electronic states (160 atoms): 105 s on one H200.", "r²SCAN+rVV10 force constants by finite differences in our DFT code, 6 runs (160 atoms): 716 to 3,512 s each on 16 vCPUs (AMD EPYC).", "ωB97M-V single point in our DFT code, with a search for lower electronic states (160 atoms): 77 s on one H200."]}